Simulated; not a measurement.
{"formula": "Lu2SiO5", "space_group": "P2_1/c", "property": "a calculation that gave no result", "of": {"calculation": "the study of doping limits"}, "method": {"name": "the study of doping limits, for the crystal as relaxed in r²SCAN", "program": "VASP 6.6.1"}, "notes": ["The remaining notes are on the crystal's structure and ground state.", "A real form can lie above another if it is made at high pressure or temperature. DFT can also misrank two forms, as r²SCAN puts rutile above anatase, and hcp Co above bcc.", "The gap in r²SCAN is typically 20 to 30% too narrow, by our tests."], "caution": "The crystal's structure or ground state is in some doubt; see the notes after the results.", "structure": {"cell": {"a": 9.044, "b": 6.636, "c": 6.609, "beta": 101.55}, "sites": [["Lu", "4e", 0.0328, 0.1187, 0.2296], ["Lu", "4e", 0.3557, 0.141, 0.0082], ["Si", "4e", 0.2978, 0.5966, 0.0002], ["O", "4e", 0.1081, 0.1216, 0.925], ["O", "4e", 0.1152, 0.6455, 0.9769], ["O", "4e", 0.2884, 0.0599, 0.3023], ["O", "4e", 0.3565, 0.0632, 0.6842], ["O", "4e", 0.3993, 0.704, 0.5031]], "relaxed_in": "r²SCAN", "starting_structure": "a measured one from the Crystallography Open Database"}, "ground_state": {"method": "r²SCAN", "program": "our DFT code", "energy_above_hull_meV_per_atom": 19, "magnetic_order": "none"}, "notes_on_the_results": {"notes": ["It was stopped before it finished.", "The remaining notes are on the crystal's structure and ground state.", "The crystal lies 19 meV per atom above another structure of this formula, a measured one (COD 2300211) in space group C2/c."]}, "run_times": {"this_calculation": ["Our DFT code, r²SCAN single point (32 atoms, 24 k-points): 24 s on 4 vCPUs (AMD EPYC).", "Our DFT code, HSE06 single point with band energies (32 atoms, 18 k-points, bands at 2 k-points): 2.9 min on 16 vCPUs (AMD EPYC).", "Our DFT code, r²SCAN DFPT Γ-point phonons, permittivity and Born charges with their ground state (32 atoms, 24 k-points, further k-points of its own for the field's response): 2.2 min on 16 vCPUs (AMD EPYC).", "Our DFT code, r²SCAN single point with band energies (32 atoms, 54 k-points, bands at 4 k-points): 13 s on 16 vCPUs (AMD EPYC).", "Our DFT code, r²SCAN DFPT permittivity and Born charges with their ground state (32 atoms, 24 k-points, further k-points of its own for the field's response): 34 s on 16 vCPUs (AMD EPYC).", "Our DFT code, RPA@r²SCAN dielectric matrix at one q-point with its ground state (32 atoms, 2 k-points, 1,621 empty bands, 150 eV screening cutoff): 1.7 min on 16 vCPUs (Intel Xeon).", "pydefect, finite-size charge corrections, 149 runs: 2 to 7 s each on 4 vCPUs, summing to 7.3 min.", "Our DFT code, DD-RSH-CAM single point (32 atoms, 18 k-points): 2.4 min on 16 vCPUs (Intel Xeon).", "Our DFT code, DD-RSH-CAM's screened stand-in single point with band energies (32 atoms, 18 k-points, bands at 2 k-points): 3.6 min on 16 vCPUs (AMD EPYC)."]}}